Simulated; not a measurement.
{"formula": "Ti3Cu4", "space_group": "I4/mmm", "property": "core-level shift in X-ray photoemission", "of": {"line": "Cu 2p", "reference": "copper, in space group 225"}, "method": {"name": "r²SCAN without spin–orbit coupling, with a core electron lifted to the Fermi level on one atom in a supercell of 112 atoms, and the valence electrons relaxed (ΔSCF). Our own script subtracts the reference crystal's result", "program": "VASP 6.6.1", "known_error": "Our only tests on magnets were ten lines of Fe, Co, Ni, NiO, Co₃Sn₂S₂, CuBi₂O₄ and VN (to which r²SCAN gives moments), of which divalent Cu's lay 1.5 eV below the measured one, and the others from 0.7 below to 0.4 above, while in ionic oxides without moments most lines were about 1 eV too high."}, "notes": ["The sites of Cu are numbered as the structure lists them, and a value without a site is the mean over its atoms.", "A positive shift is a higher binding energy than the reference's. The initial-state part is from the level's depth in the ground state, and the screening part is positive where the hole is screened less well than in the reference. Satellites, vibrations and surfaces are left out.", "The level's depth is from the crystal's own cell, and the screening part from two runs of the supercell with the same settings, with the hole and without. There the hole's atom is a species of its own, and the others may have softer PAW files.", "The reference was calculated at its measured structure.", "The remaining notes are on the crystal's structure and ground state.", "r²SCAN can give a metal moments that are too large, or that the real one lacks, and can choose the wrong order."], "caution": "The crystal's structure or ground state is in some doubt; see the notes after the results.", "values": {"binding_energy_from_the_fermi_level_eV": 933.32, "binding_energy_shift_eV": 0.62, "initial_state_part_eV": 0.79, "screening_part_eV": -0.17, "binding_energy_from_the_fermi_level_by_site_eV": {"Cu1": 933.31, "Cu2": 933.33}, "binding_energy_shift_by_site_eV": {"Cu1": 0.61, "Cu2": 0.63}, "initial_state_part_by_site_eV": {"Cu1": 0.78, "Cu2": 0.8}, "screening_part_by_site_eV": {"Cu1": -0.17, "Cu2": -0.18}, "counted_from": "the Fermi level", "reference_counted_from": "the Fermi level"}, "structure": {"cell": {"a": 3.113, "c": 19.795}, "sites": [["Ti", "2a", 0, 0, 0], ["Ti", "4e", 0, 0, 0.293], ["Cu", "4e", 0, 0, 0.1342], ["Cu", "4e", 0, 0, 0.4295]], "relaxed_in": "r²SCAN", "starting_structure": "a measured one from the Crystallography Open Database"}, "ground_state": {"method": "r²SCAN", "program": "our DFT code", "energy_above_hull_meV_per_atom": 0, "magnetic_order": "antiferromagnetic", "kind_of_order_is_decided_in_this_method": false}, "notes_on_the_results": {"notes": ["The spins were started in the crystal's antiferromagnetic order. The reference, copper, is calculated with no moments allowed, so any shift includes what the moments themselves do.", "The remaining notes are on the crystal's structure and ground state.", "The magnetic order is undecided, since the lowest states are too close to rank with confidence."]}, "run_times": {"this_property": ["VASP, r²SCAN ground state with its core levels, 2 runs: 18 s (1 atom, 26×26×26 k-mesh) and 6.7 min (14 atoms, 484 k-points, spin-polarised) on 16 vCPUs (AMD EPYC).", "VASP, r²SCAN ΔSCF core-level binding energy from a ground state and a core-hole run, 3 runs: from 3.9 min (27 atoms, 4×4×4 k-mesh) to 2.2 h (112 atoms, 16 k-points, spin-polarised) on 16 vCPUs (AMD EPYC), summing to 3.7 h.", "Together these used 61 vCPU-hours.", "Its runs, timed or not, include those on its reference."]}}